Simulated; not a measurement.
{"material": "amorphous Sb₄₃Ge₁₄Se₂₆Te₁₇", "family": "selector and phase-change alloys", "design": {"base": "Sb", "second": "Se", "second_percent": 26, "third": "Te", "third_percent": 17, "fourth": "Ge", "fourth_percent": 14}, "nominal_atomic_percent": {"Ge": 14.0, "Sb": 43.0, "Se": 26.0, "Te": 17.0}, "method": "One cell of this glass, which learned potentials quenched from the melt and DFT then relaxed. One cell's values scatter about the glass's. The melts were cooled under a load, which was chosen to bring six trial glasses near their measured densities. So fast a quench leaves more disorder than a real glass has, and the composition may really crystallise or unmix. The cells were relaxed in r²SCAN+rVV10 at one k-point, without spin, first by VASP and then more tightly by our DFT code, which moved this cell's atoms by up to 0.12 Å. The density, the neighbours, the spectrum and HSE06's levels are our DFT code's, of the cells as it left them. The moduli, the formation energy and any dielectric constant are VASP's, of the cells as VASP had left them. A cell counts as relaxed if no force is over 0.15 eV/Å. A learned potential proposes how the ions follow a strain or a field, and directions in which it slides are pinned. That can leave one cell's modulus a fifth too high. The moduli are Voigt's averages, an upper bound. Neighbours are counted within 0.4 Å of the sum of their covalent radii but not across four-membered rings, and their means are over the atoms. The mean bond length averages each kind of bond's median. The formation energy is from the elements' crystals and molecules, whose runs had their own cutoff and k-meshes, with no correction. The electrons' responses are plain r²SCAN's. The spectrum is our DFT code's, of independent electrons on a 2×2×2 mesh, with the empty bands raised by HSE06's shift. Tauc's line is fitted where α is 100,000 to 400,000 per cm. The index is at 1550 nm, from that spectrum alone. The index leaves out the defects' absorption, below the Tauc gap or under 0.25 eV in r²SCAN. A nearly gapless cell's index can be a fifth from the others'. In plain r²SCAN this cell's gap is 0.56 eV at Γ, but 0.19 eV on the spectrum's mesh, so a gap at Γ overstates its band gap.", "check_against_measurements": {"summary": "Against measurements on chalcogenide films and glasses, this method's mean error, and its root-mean-square error in a change, were: density 3% low and 4% (32 cases, and 1 with no value); Young's modulus 14% low and 20% (32 cases); index 7% high and 11% (18 cases); dielectric constant κ 4% high and 24% (8 cases, and 2 with no value); Tauc gap 22% low and 29% (27 cases). Over amorphous materials of all sorts, they were 1% high and 2% for 50 bond lengths, and 1% high and 13% for 53 coordination numbers. Between like materials the Tauc gap did no better than predicting no change. There were too few cases to judge dielectric constant κ. No formation energy or thermal conductivity was compared. The check didn't have our DFT code's relaxation, spectra and levels, so the errors with those are untested.", "properties": {"density": {"bar": "met", "least_change_taken_as_resolved": "10%"}, "Young's modulus": {"bar": "missed, with an error in a change of 20%, against a bar of 13% and 44% for predicting no change", "least_change_taken_as_resolved": "22%"}, "refractive index": {"bar": "missed, with an error in a change of 11%, against a bar of 3.5% and 22% for predicting no change", "least_change_taken_as_resolved": "13%"}, "mean bond length": {"bar": "missed, with an error in a change of 2.7% among films, against a bar of 2% and 22% for predicting no change", "least_change_taken_as_resolved": "4%"}, "mean coordination number": {"bar": "missed, with an error in a change of 13% (15% among films), against a bar of 10% and 69% for predicting no change", "least_change_taken_as_resolved": "17%"}}, "failed": {"Tauc gap, between like materials": "an error in a change of 29%, against a bar of 9% and 24% for predicting no change"}}, "atoms_in_the_cell": {"Ge": 14, "Sb": 42, "Se": 26, "Te": 17}, "density_g_per_cm3": 5.62, "youngs_modulus_gpa": null, "mean_coordination": 2.768, "mean_bond_length_angstrom": 2.735, "formation_energy_ev_per_atom": -0.037, "refractive_index": 4.736, "tauc_gap_ev": 0.495, "bulk_modulus_gpa": null, "shear_modulus_gpa": null, "hse06_gap_between_levels_at_gamma_ev": 0.772, "failures": ["It gave no response to a field. The electrons didn't reach self-consistency."], "structure_from_the_learned_potential": {"cubic_cell_side_angstrom": 14.396, "positions_angstrom": {"Ge": [[12.846, 11.502, 10.188], [6.783, 0.54, 13.332], [8.017, 2.264, 9.527], [6.291, 5.07, 2.035], [0.289, 6.643, 2.797], [12.616, 1.067, 3.59], [3.789, 8.464, 4.431], [11.128, 7.746, 4.346], [3.918, 14.098, 3.221], [5.496, 0.355, 6.699], [1.691, 12.475, 1.274], [0.246, 6.256, 5.218], [2.354, 11.655, 12.14], [7.245, 2.984, 13.575]], "Sb": [[11.749, 12.457, 6.261], [2.25, 8.272, 8.16], [4.212, 4.528, 8.378], [11.811, 12.49, 12.989], [7.193, 3.264, 5.656], [8.722, 7.396, 8.224], [0.103, 6.788, 13.68], [0.152, 6.517, 9.206], [10.652, 1.125, 12.129], [0.803, 4.262, 1.599], [12.904, 4.27, 11.094], [3.075, 7.967, 12.15], [7.059, 8.761, 10.243], [9.125, 11.503, 13.172], [6.649, 8.448, 0.52], [12.034, 5.227, 13.676], [13.06, 0.667, 6.324], [4.422, 7.146, 9.69], [5.242, 2.721, 10.345], [5.277, 4.592, 12.607], [14.01, 3.756, 5.798], [1.213, 5.197, 11.535], [13.033, 8.656, 12.052], [2.96, 1.576, 11.611], [7.525, 7.669, 4.271], [10.25, 7.663, 12.22], [4.941, 11.557, 8.898], [10.095, 0.925, 0.563], [4.352, 13.876, 13.048], [1.458, 0.829, 3.597], [12.369, 1.342, 9.191], [7.281, 1.134, 2.989], [8.489, 3.29, 1.532], [12.321, 13.667, 1.425], [5.891, 11.779, 11.661], [7.73, 10.799, 6.103], [7.925, 13.54, 0.916], [11.68, 4.962, 7.165], [9.428, 13.522, 4.894], [0.559, 9.996, 4.389], [12.458, 10.079, 0.077], [1.531, 12.161, 8.33]], "Se": [[4.443, 10.061, 13.098], [5.804, 5.664, 4.39], [0.236, 12.316, 3.166], [2.496, 6.654, 5.995], [4.384, 14.126, 8.727], [10.64, 6.581, 9.816], [7.472, 11.942, 8.407], [3.384, 3.116, 13.685], [8.225, 6.617, 1.605], [7.365, 7.058, 12.16], [0.979, 10.904, 14.074], [12.506, 7.353, 2.232], [5.229, 13.114, 5.008], [2.806, 10.565, 5.435], [4.951, 1.411, 1.935], [9.789, 9.447, 0.31], [1.61, 9.671, 10.776], [1.773, 8.554, 2.489], [3.912, 12.06, 1.947], [10.437, 2.658, 8.052], [7.78, 0.896, 7.045], [4.645, 2.444, 5.985], [12.918, 7.627, 6.154], [13.909, 10.686, 7.879], [6.22, 9.531, 2.969], [10.279, 1.488, 4.219]], "Te": [[1.288, 0.561, 0.638], [10.969, 13.195, 8.972], [10.15, 9.652, 6.964], [10.017, 5.208, 4.914], [2.522, 3.524, 3.661], [12.676, 3.651, 2.904], [7.188, 4.702, 8.198], [9.735, 10.079, 10.745], [9.137, 3.643, 11.883], [4.427, 6.605, 0.781], [0.375, 13.424, 10.624], [13.115, 2.543, 13.362], [1.376, 0.201, 6.702], [1.052, 3.926, 8.377], [10.749, 11.878, 2.958], [5.965, 8.593, 6.632], [8.124, 14.123, 11.213]]}}, "structure_relaxed_by_dft": {"cubic_cell_side_angstrom": 14.517, "positions_angstrom": {"Ge": [[12.942, 11.612, 10.265], [6.849, 0.493, 13.391], [8.235, 2.584, 9.492], [6.286, 5.051, 1.958], [0.259, 6.727, 2.898], [12.625, 1.088, 3.682], [3.904, 8.564, 4.486], [11.169, 7.637, 4.265], [3.968, 14.282, 3.264], [5.525, 0.41, 6.842], [1.684, 12.562, 1.359], [0.231, 6.287, 5.321], [2.363, 11.833, 12.315], [7.246, 2.947, 13.769]], "Sb": [[11.915, 12.462, 6.216], [2.174, 8.36, 8.198], [4.507, 4.73, 8.544], [11.996, 12.647, 13.09], [7.192, 3.154, 5.502], [8.96, 7.613, 8.705], [0.173, 6.897, 13.762], [0.15, 6.493, 9.214], [10.631, 1.256, 12.305], [0.756, 4.367, 1.66], [13.2, 4.114, 11.225], [3.055, 8.198, 12.297], [7.028, 8.777, 10.542], [9.233, 11.799, 13.096], [6.673, 8.451, 0.452], [12.252, 5.287, 13.712], [13.246, 0.611, 6.407], [4.398, 7.366, 9.836], [5.357, 2.801, 10.467], [5.298, 4.599, 12.775], [14.168, 3.739, 5.944], [1.274, 5.34, 11.593], [13.158, 8.737, 12.141], [3.015, 1.659, 11.638], [7.546, 7.571, 4.331], [10.408, 7.744, 12.358], [5.0, 11.654, 9.026], [10.045, 0.872, 0.593], [4.368, 14.036, 13.071], [1.563, 0.982, 3.59], [12.48, 1.108, 9.232], [7.334, 1.177, 3.175], [8.547, 3.222, 1.579], [12.395, 13.829, 1.374], [5.959, 11.97, 11.758], [7.39, 10.901, 5.96], [8.031, 13.431, 0.741], [11.77, 4.971, 7.221], [9.571, 13.532, 4.938], [0.586, 10.095, 4.451], [12.502, 10.19, 0.025], [1.577, 12.278, 8.433]], "Se": [[4.521, 10.273, 13.199], [5.799, 5.555, 4.347], [0.183, 12.402, 3.206], [2.515, 6.742, 6.105], [4.508, 14.259, 8.907], [10.593, 6.219, 10.142], [7.5, 11.779, 8.442], [3.325, 3.161, 13.777], [8.236, 6.638, 1.56], [7.335, 7.097, 12.45], [0.979, 11.04, 14.226], [12.588, 7.331, 2.205], [5.257, 13.341, 5.08], [2.856, 10.645, 5.468], [5.106, 1.357, 1.884], [9.856, 9.715, 0.148], [1.648, 9.879, 10.889], [1.686, 8.662, 2.53], [3.913, 12.193, 2.06], [10.597, 2.634, 8.162], [7.807, 0.9, 7.163], [4.659, 2.496, 6.147], [12.917, 7.644, 6.143], [14.074, 10.76, 8.078], [6.366, 9.523, 3.066], [10.318, 1.447, 4.442]], "Te": [[1.373, 0.544, 0.698], [10.991, 13.18, 8.904], [9.991, 9.976, 6.277], [10.096, 5.116, 4.953], [2.673, 3.603, 3.566], [12.803, 3.681, 3.009], [7.395, 5.004, 8.215], [9.952, 9.883, 10.523], [9.189, 3.729, 12.124], [4.409, 6.693, 0.847], [0.368, 13.559, 10.709], [13.255, 2.608, 13.615], [1.449, 0.162, 6.81], [1.141, 3.932, 8.44], [10.781, 12.025, 2.816], [5.882, 8.536, 6.636], [8.286, 14.38, 11.218]]}}, "structure_as_vasp_had_left_it": {"cubic_cell_side_angstrom": 14.51, "positions_angstrom": {"Ge": [[12.959, 11.59, 10.28], [6.858, 0.516, 13.383], [8.247, 2.573, 9.472], [6.301, 5.048, 1.967], [0.233, 6.721, 2.881], [12.616, 1.085, 3.683], [3.85, 8.57, 4.488], [11.128, 7.625, 4.243], [3.952, 14.276, 3.277], [5.509, 0.406, 6.861], [1.683, 12.565, 1.349], [0.214, 6.281, 5.309], [2.383, 11.84, 12.302], [7.263, 2.975, 13.762]], "Sb": [[11.917, 12.442, 6.216], [2.228, 8.361, 8.213], [4.512, 4.671, 8.519], [12.013, 12.664, 13.069], [7.197, 3.152, 5.507], [8.946, 7.648, 8.685], [0.197, 6.907, 13.742], [0.171, 6.498, 9.186], [10.65, 1.262, 12.298], [0.746, 4.36, 1.638], [13.178, 4.129, 11.19], [3.047, 8.204, 12.361], [6.959, 8.729, 10.533], [9.242, 11.809, 13.057], [6.702, 8.471, 0.49], [12.239, 5.304, 13.691], [13.225, 0.615, 6.416], [4.387, 7.276, 9.909], [5.37, 2.777, 10.476], [5.31, 4.633, 12.755], [14.154, 3.723, 5.929], [1.28, 5.324, 11.571], [13.168, 8.751, 12.111], [3.008, 1.675, 11.656], [7.538, 7.565, 4.365], [10.404, 7.764, 12.336], [5.013, 11.645, 9.044], [10.059, 0.869, 0.6], [4.372, 14.038, 13.084], [1.538, 0.978, 3.604], [12.496, 1.093, 9.272], [7.332, 1.164, 3.168], [8.571, 3.22, 1.587], [12.42, 13.813, 1.397], [5.985, 11.964, 11.779], [7.383, 10.915, 5.939], [8.032, 13.429, 0.738], [11.743, 4.949, 7.215], [9.558, 13.506, 4.943], [0.509, 10.09, 4.435], [12.514, 10.198, 0.014], [1.592, 12.229, 8.39]], "Se": [[4.534, 10.28, 13.235], [5.788, 5.548, 4.358], [0.167, 12.414, 3.19], [2.512, 6.743, 6.089], [4.49, 14.255, 8.927], [10.599, 6.245, 10.097], [7.504, 11.808, 8.428], [3.337, 3.196, 13.786], [8.26, 6.645, 1.601], [7.369, 7.092, 12.468], [0.984, 11.038, 14.209], [12.555, 7.328, 2.182], [5.209, 13.318, 5.112], [2.776, 10.643, 5.472], [5.089, 1.358, 1.892], [9.859, 9.713, 0.117], [1.675, 9.867, 10.885], [1.652, 8.666, 2.524], [3.904, 12.183, 2.074], [10.602, 2.597, 8.147], [7.8, 0.889, 7.162], [4.648, 2.493, 6.145], [12.878, 7.628, 6.126], [14.071, 10.705, 8.08], [6.392, 9.53, 3.073], [10.297, 1.432, 4.432]], "Te": [[1.365, 0.553, 0.685], [11.004, 13.156, 8.918], [9.985, 9.954, 6.281], [10.071, 5.083, 4.929], [2.653, 3.606, 3.568], [12.779, 3.679, 2.997], [7.397, 5.002, 8.191], [9.946, 9.897, 10.487], [9.207, 3.745, 12.104], [4.424, 6.705, 0.852], [0.41, 13.555, 10.671], [13.246, 2.614, 13.585], [1.444, 0.153, 6.784], [1.153, 3.918, 8.421], [10.775, 12.002, 2.817], [5.832, 8.566, 6.643], [8.284, 14.383, 11.201]]}}, "notes_on_the_results": {"why_null": "Values of youngs_modulus_gpa, bulk_modulus_gpa and shear_modulus_gpa that aren't known to be sound are left out."}, "run_times": ["melt and quench on a learned NEP in LAMMPS, and an anneal on PET-MAD-S 1.6, 6 runs (99 to 101 atoms): 744 to 1,174 s each on 4 vCPUs (AMD EPYC, Intel Xeon).", "r²SCAN+rVV10 relaxation in our DFT code, 6 runs (99 to 101 atoms): 111 to 390 s each on 8 vCPUs (Intel Xeon).", "r²SCAN optical spectrum and HSE06 levels in our DFT code, 6 runs (99 to 101 atoms): 117 to 553 s each on 16 vCPUs (AMD EPYC, Intel Xeon)."]}